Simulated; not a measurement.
{"formula": "Fe11TiO16", "space_group": "Pnnm", "property": "relaxed structure and formation energy", "method": {"name": "r²SCAN+U (U = 2.5 eV on Fe and 1.4 eV on Ti)", "program": "dft", "known_error": "On oxides and halides with a U in our tests, it missed measured formation enthalpies by 0.03 eV per atom and volumes by 1% on average. Its competing phases and elements may have used any of our builds. Put on one zero, their energies agreed within 0.13 meV per atom in nine of ten, but about one magnetic run in fifty ended in another state."}, "notes": ["A learned potential took the relaxation's first steps, and DFT finished it. No distortion of lower symmetry was looked for, except any that an order of spins or orbitals brings, so the crystal may be unstable against one.", "The hull is built from a list of measured and predicted phases of these elements, in the same method. Most of those were relaxed by a learned potential and then loosely by DFT, which in a few left the potential's cell as it was.", "The energies of the metals with a U, and of O₂, F₂ and Cl₂, each have a shift that is fitted to measured formation enthalpies.", "A label such as Fe1 counts that element's sites, in the structure's order.", "The formation energy is relative to Fe's fitted energy, Ti's fitted energy and O₂'s fitted energy.", "In our tests on oxides, the gap in r²SCAN with a U missed measured ones by 0.5 eV on average, and was about as often too wide as too narrow.", "r²SCAN+U can choose the wrong magnetic order, or give one to a crystal that really has none."], "caution": "Some of these results are doubtful; see the notes after them.", "values": {"formation_energy_eV_per_atom": -1.799, "energy_above_hull_meV_per_atom": 4, "band_gap_eV": 0.89, "density_g_per_cm3": 5.04, "volume_Å3_per_atom": 10.8, "magnetic_order": "ferrimagnetic", "kind_of_order_is_decided_in_this_method": true, "net_moment_μB_per_formula_unit": 10.0, "dimensions_of_bonding": 3, "is_polar": false, "nearest_neighbours_Å": {"Fe–O": 1.87, "Ti–O": 1.97}, "neighbours": {"Fe1 and Fe5": "6 O at 2.07 to 2.16 Å [FeO₆ octahedron, angles 82 to 96°]", "Fe2": "6 O at 1.97 to 2.14 Å [FeO₆ octahedron, angles 80 to 95°]", "Fe3": "4 O (1 at 1.88, 1 at 1.90 and 2 at 1.94 Å) [FeO₄ tetrahedron]", "Fe4": "4 O (1 at 1.87, 2 at 1.88 and 1 at 1.91 Å) [FeO₄ tetrahedron, angles 105 to 112°]", "Ti": "6 O (2 at 1.97 and 4 at 1.99 Å) [TiO₆ octahedron]", "O1": "3 Fe (1 at 1.91 and 2 at 2.12 Å) and 1 Ti at 1.97 Å", "O2, O3, O4 and O5": "4 Fe at 1.87 to 2.13 Å", "O6": "3 Fe (1 at 1.94, 1 at 2.14 and 1 at 2.16 Å) and 1 Ti at 1.99 Å"}, "shortest_distances_of_other_pairs_Å": {"Fe–Fe": 2.88, "Fe–Ti": 3.01}, "lowest_mixture_of_other_formulas": [{"formula": "Fe3O4", "space_group": "Imma", "share_of_atoms": 0.812, "formation_energy_eV_per_atom": -1.65, "structure_is_from": "the Materials Project"}, {"formula": "FeTiO3", "space_group": "P-1", "share_of_atoms": 0.179, "formation_energy_eV_per_atom": -2.592, "structure_is_from": "the Materials Project"}, {"formula": "Fe", "share_of_atoms": 0.009}], "energy_above_that_mixture_meV_per_atom": 4}, "structure": {"cell": {"a": 8.495, "b": 11.935, "c": 5.967}, "sites": [["Fe", "2a", 0, 0, 0], ["Fe", "4g", 0.0052, 0.2415, 0], ["Fe", "4g", 0.369, 0.8756, 0], ["Fe", "4g", 0.3703, 0.3746, 0], ["Fe", "8h", 0.2489, 0.1264, 0.25], ["Ti", "2c", 0, 0.5, 0], ["O", "4g", 0.2318, 0.5011, 0], ["O", "4g", 0.2382, 0.2495, 0], ["O", "4g", 0.2394, 0.7463, 0], ["O", "4g", 0.2447, 0.0057, 0], ["O", "8h", -0.0014, 0.13, 0.244], ["O", "8h", 0.0027, 0.3792, 0.2308]], "relaxed_in": "r²SCAN+U (U = 2.5 eV on Fe and 1.4 eV on Ti)", "before_relaxation": {"source": "a calculated one from the Materials Project", "space_group": "Pnnm", "cell": {"a": 8.615, "b": 12.134, "c": 6.074}, "sites": [["Fe", "2a", 0, 0, 0], ["Fe", "4g", 0.003, 0.2439, 0], ["Fe", "4g", 0.3699, 0.8747, 0], ["Fe", "4g", 0.372, 0.375, 0], ["Fe", "8h", 0.2495, 0.1253, 0.2493], ["Ti", "2c", 0, 0.5, 0], ["O", "4g", 0.2303, 0.4996, 0], ["O", "4g", 0.2384, 0.2487, 0], ["O", "4g", 0.2382, 0.7461, 0], ["O", "4g", 0.247, 0.0048, 0], ["O", "8h", 0.0003, 0.1297, 0.2415], ["O", "8h", 0.0028, 0.3791, 0.2294]]}}, "notes_on_the_results": {"notes": ["Through its 4 to 6 O, each Fe shares edges with 0 to 6 Fe and 0 to 1 Ti, and corners with 6 to 11 Fe (Fe–O–Fe 121 to 130°) and 0 to 2 Ti. Through its 6 O, Ti shares edges with 6 Fe, and corners with 6 Fe.", "No other structure of this formula was found to lie lower.", "The lowest calculated mixture of competing phases rests on the fitted energy of Fe, with which that metal's compounds are usually off by 0.1 eV for each of its atoms, and seldom by over 0.3. Alloys and other metal-rich compounds of Fe are left out in r²SCAN+U, and one of them might lower the mixture.", "Occupations of the d shells' natural orbitals, out of 1 for each spin, with U = 2.5 eV on Fe and 1.4 eV on Ti: Fe1, majority 1.00 × 2, 0.99, 0.98 × 2 and minority 0.90, 0.15, 0.11, 0.05, 0.04; Fe2, majority 1.00 × 3, 0.99 × 2 and minority 0.26, 0.25, 0.15, 0.12, 0.11; Fe3, majority 1.00 × 2, 0.99 × 3 and minority 0.23, 0.21, 0.19, 0.14, 0.13; Fe4, majority 0.99 × 5 and minority 0.22 × 2, 0.20, 0.14, 0.13. Other sites are left out.", "The electrons with a U may settle in several states, and this is the lowest that a search found in this cell.", "Whether the band gap is direct is left open, since the calculated cell is nearly 4 copies of a smaller one, whose bands it folds together."]}, "run_times": {"relaxation_and_ground_state": ["The learned potential PET-OMat, first guess at the structure, which DFT may not use (56 atoms): 13 s on 4 vCPUs (AMD EPYC).", "r²SCAN+U single point (56 atoms, 16 k-points, spin-polarised): 8.0 min on 4 vCPUs (AMD EPYC 9R45).", "r²SCAN+U search for the lowest filling of the orbitals (56 atoms, 4 k-points, spin-polarised, light settings): 1.8 min on one H100 GPU.", "r²SCAN+U search for the lowest filling of the orbitals (56 atoms, 4 k-points, spin-polarised, light settings): 3.1 min on 4 vCPUs (Intel Xeon).", "r²SCAN+U single point, 4 runs (56 atoms, spin-polarised): from 75 s (16 k-points) to 3.4 min (72 k-points) on 4 vCPUs, summing to 10 min.", "r²SCAN+U single point, 95 runs: from 20 s (56 atoms, 12 k-points, spin-polarised, light settings) to 4.2 min (56 atoms, 36 k-points, spin-polarised, light settings) on 16 vCPUs, summing to 2.7 h.", "r²SCAN+U relaxation, 2 runs (56 atoms, 36 k-points, spin-polarised): 63 s (7 steps) and 3.1 min (8 steps) on 16 vCPUs.", "r²SCAN+U single point with band energies, 2 runs (56 atoms, 80 k-points, spin-polarised): 54 s (bands at 11 k-points) and 3.8 min (bands at 78 k-points) on 16 vCPUs.", "Together these used 47 vCPU-hours and 1.8 min of an H100."]}}